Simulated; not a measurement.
{"formula": "TlBr3", "space_group": "R-3", "property": "effective masses", "method": {"name": "r²SCAN+rVV10 without spin–orbit coupling or phonons, as the bare bands' conductivity masses, averaged over each edge's carriers at 300 K", "program": "The DFT code and BoltzTraP2 26.3.1", "known_error": "Without spin–orbit coupling, masses in compounds of Tl, Pb, Bi, Po or At can be far off, and in our tests on two lead chalcogenides were about four times the measured ones or more."}, "notes": ["A carrier's mass is the harmonic mean over directions.", "The distance to the next band is the least at one k-point, among the states within 0.1 eV of the edge.", "Spin–orbit coupling on its heavy atoms can change the masses markedly.", "Coordinates of k are in the reciprocal axes of the conventional cell.", "The remaining notes are on the crystal's structure and ground state.", "The gap of a halide in r²SCAN+rVV10 is typically 25 to 35% too narrow, by our tests.", "With spin–orbit coupling a gap in r²SCAN+rVV10 is usually too narrow, so it needn't be nearer the real one than the gap without."], "structure": {"cell": {"a": 6.856, "c": 18.874}, "sites": [["Tl", "6c", 0, 0, 0.166], ["Br", "18f", 0.0018, 0.342, 0.4153]], "relaxed_in": "r²SCAN+rVV10", "starting_structure": "a calculated one from the Alexandria database"}, "values": {"electron_mass_mₑ": 0.42, "electron_masses_by_direction_mₑ": {"in the ab plane": 0.42, "along c": 0.41}, "electron_density_of_states_mass_mₑ": 0.39, "effective_density_of_conduction_states_at_300_K_per_cm3": 6.1e+18, "conduction_bottom_at": "Γ", "distance_to_the_next_conduction_band_eV": 0.51, "hole_mass_mₑ": 2.2, "hole_masses_by_direction_mₑ": {"in the ab plane": 1.9, "along c": 3.5}, "hole_density_of_states_mass_mₑ": 11, "effective_density_of_valence_states_at_300_K_per_cm3": 8.8e+20, "valence_top_at": "near k = (0.26, −0.13, 0.56)", "distance_to_the_next_valence_band_eV": 0.0}, "ground_state": {"method": "r²SCAN+rVV10", "program": "dft", "energy_above_hull_meV_per_atom": 0, "magnetic_order": "none"}, "run_times": {"this_property": ["r²SCAN+rVV10 single point with band energies, 2 runs (8 atoms, 50 k-points): 6 s (bands at 1 k-point) and 11 s (bands at 40 k-points) on 4 vCPUs (Intel Xeon).", "r²SCAN+rVV10 single point with band energies, 5 runs (8 atoms, 50 k-points): from 4 s (bands at 291 k-points) to 15 s (bands at 320 k-points) on 16 vCPUs, summing to 40 s.", "BoltzTraP2, band interpolation and Boltzmann transport (8 atoms, 11 bands, 652 irreducible k-points): 44 s on 4 vCPUs (Intel Xeon).", "Together these used 15 vCPU-minutes."]}}